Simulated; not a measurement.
{"material": "amorphous P₂O₅", "nominal_atomic_percent": {"O": 71.43, "P": 28.57}, "how_its_cells_were_made": "The learned potential PET-MAD-S 1.6 cooled 6 melts of about 98 atoms (starting temperature 2600 to 3500 K) at 58 to 77 K/ps, with its pressure corrected to DFT's, to 45% of their starting temperature, and then to 300 K in a few ps. VASP, in r²SCAN+rVV10 without spin, then relaxed each glass's atoms and volume at 0 K. Springs kept the hot anions from pairing. So fast a quench leaves more disorder than a real glass has, and the composition may really crystallise or unmix.", "cell": "Number 5 of 6. One cell's values scatter about the glass's.", "atoms_in_the_cell": {"O": 70, "P": 28}, "structure": {"method": "A learned potential's quench, last relaxed in r²SCAN+rVV10 by our DFT code.", "cubic_cell_side_angstrom": 11.022, "positions_angstrom": {"O": [[8.95, 0.37, 5.01], [2.88, 4.07, 8.16], [2.32, 2.53, 1.14], [7.86, 0.26, 10.49], [9.29, 8.68, 3.23], [3.06, 1.49, 3.37], [6.39, 1.71, 6.75], [7.95, 9.74, 1.27], [7.03, 6.58, 7.51], [4.08, 4.09, 10.44], [9.29, 6.89, 9.18], [6.28, 5.93, 3.8], [7.73, 4.8, 9.66], [6.53, 5.54, 1.27], [3.79, 5.93, 4.09], [4.68, 2.82, 1.86], [0.09, 2.08, 1.9], [7.02, 7.82, 2.35], [0.85, 10.69, 3.94], [5.06, 5.17, 8.34], [1.04, 8.6, 5.37], [5.15, 7.99, 4.82], [11.01, 5.57, 2.24], [1.59, 0.18, 1.08], [1.77, 9.89, 9.95], [3.08, 9.36, 0.99], [7.83, 8.98, 8.2], [2.88, 10.2, 5.49], [8.52, 5.92, 2.81], [8.61, 1.34, 2.18], [5.51, 0.21, 8.63], [0.56, 4.58, 9.19], [6.52, 3.11, 4.59], [3.49, 1.27, 6.84], [2.61, 8.85, 3.45], [6.86, 4.1, 6.97], [6.62, 2.26, 0.43], [0.62, 8.75, 0.96], [10.86, 1.84, 6.02], [9.21, 9.13, 10.28], [0.35, 6.63, 6.52], [9.26, 5.84, 0.43], [4.53, 0.75, 0.35], [10.07, 0.79, 8.23], [3.29, 7.87, 9.42], [4.27, 7.45, 2.1], [7.18, 2.11, 9.03], [9.05, 2.55, 10.66], [0.71, 1.88, 10.38], [3.33, 3.77, 5.45], [4.88, 2.71, 8.44], [10.16, 10.97, 0.59], [7.43, 7.34, 10.35], [1.24, 8.47, 7.91], [3.21, 9.97, 7.93], [5.32, 0.22, 4.77], [0.94, 4.25, 6.68], [4.74, 9.9, 2.64], [2.8, 4.05, 2.95], [9.94, 2.55, 3.95], [1.18, 2.31, 8.0], [6.1, 0.85, 2.39], [7.08, 9.94, 3.55], [10.02, 4.98, 5.18], [8.58, 2.68, 6.06], [1.47, 5.37, 4.59], [9.22, 3.77, 1.92], [5.25, 5.65, 5.96], [1.2, 0.07, 7.08], [2.87, 7.12, 6.46]], "P": [[5.4, 1.57, 1.17], [1.76, 9.71, 4.47], [2.48, 8.94, 8.88], [1.53, 7.67, 6.56], [9.5, 1.69, 5.21], [3.72, 8.77, 2.3], [7.01, 2.91, 5.94], [8.93, 10.36, 0.19], [5.12, 6.55, 4.68], [8.35, 8.21, 9.31], [6.14, 5.48, 7.24], [1.07, 1.64, 0.73], [7.81, 1.86, 10.45], [8.34, 6.0, 10.16], [8.01, 9.03, 2.69], [9.64, 5.29, 1.87], [2.79, 0.01, 6.83], [5.91, 1.53, 8.25], [9.64, 2.33, 2.4], [3.2, 2.6, 2.44], [0.18, 1.23, 7.45], [2.9, 4.67, 4.41], [0.32, 5.27, 5.68], [1.6, 9.72, 0.53], [5.75, 10.78, 3.48], [7.0, 6.25, 2.43], [4.22, 4.01, 9.01], [1.31, 3.88, 8.18]]}}, "density": {"method": "The volume that VASP's r²SCAN+rVV10 gave after the learned potential's quench.", "known_error": "It was 4% from the measured density (root mean square) in 45 oxide glasses and dense films.", "g_per_cm3": 2.46}, "thermal_conductivity": {"method": "Calculated by the harmonic theory of Allen and Feldman, in r²SCAN+rVV10 without spin, by our plane-wave PAW DFT code. That relaxed the cell's atoms again at its volume, to 0.003 eV/Å, and found its force constants by perturbation theory, at 500 eV and Γ. They were interpolated to 4×4×4 wavevectors, with the long-ranged forces of the Born charges. A mode's diffusivity sums its couplings to the others by the heat flux, and we gave that sum's delta function a Gaussian's standard deviation of 1.5 meV, which is four spacings of the lower half of the modes. The modes have Bose–Einstein statistics, and the structure is frozen at every temperature. Anharmonicity, the long free paths of sound waves, any electrons' heat and a film's interfaces are left out.", "known_error": "It usually reads low, and it failed its check on films. For about 55 bulk oxide glasses at room temperature, it gave a median 0.8 of the measured value, and 0.65 to 1.1 for eight in ten. About a quarter of those were measured as diffusivities, which we multiplied by our own heat capacities. For 19 oxide and nitride films the median was 0.8 too, but that range was 0.5 to 1.6, and it predicted the changes between one laboratory's films no better than assuming none. In–Zn and In–Ga–Zn oxides read 0.45 to 0.75, and no oxide of Hf or Zr could be checked. Other temperatures are nearly unchecked, and the cold values can be much lower still, as Si₃N₄'s was at 100 K.", "at_300_k_w_per_m_k": 0.597, "along_x_y_and_z_at_300_k_w_per_m_k": [0.509, 0.656, 0.626], "by_temperature_w_per_m_k": {"100 K": 0.288, "150 K": 0.398, "200 K": 0.482, "250 K": 0.546, "300 K": 0.597, "400 K": 0.669, "500 K": 0.716, "600 K": 0.748}}, "dielectric_response": {"method": "Perturbation theory in r²SCAN+rVV10 by our DFT code, on a shifted 2×2×2 mesh, with the ions' part from the harmonic modes at Γ. One soft mode can dominate that part in a cell.", "known_error": "These weren't themselves checked against measurements. In 356 oxide cells both constants were a median 2% above those of a method in VASP, whose static constant erred by about 25% against measured oxides. That one was 1.6 to 1.8 times too high for five of nine films with much La or Zr, and only 0.4 to 0.6 of the four highest measured constants, those of Nb₂O₅, SrTa₂O₆, LaLuO₃ and a bismuth borate.", "electronic_dielectric_constant": 2.34, "static_dielectric_constant": 4.6, "mean_born_charges_e": {"O": -1.44, "P": 3.59}}, "run_times": ["r²SCAN+rVV10 relaxation, perturbation theory with a field and Allen–Feldman sums in our DFT code (98 atoms): 529 s on 16 vCPUs (AMD EPYC)."]}